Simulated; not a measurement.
{"formula": "YSc2Rh", "space_group": "Immm", "property": "relaxed structure and formation energy", "method": {"name": "r²SCAN", "program": "dft", "known_error": "On alloys and other crystals with few anions or none in our tests, it missed measured formation enthalpies by 0.05 eV per atom and volumes by 1.5% on average. Its competing phases and elements may have used any of our builds. Put on one zero, their energies agreed within 0.13 meV per atom in nine of ten, but about one magnetic run in fifty ended in another state."}, "notes": ["A learned potential took the relaxation's first steps, and DFT finished it. No distortion of lower symmetry was looked for, except any that an order of spins or orbitals brings, so the crystal may be unstable against one.", "The hull is built from a list of measured and predicted phases of these elements, in the same method. Most of those were relaxed by a learned potential and then loosely by DFT, which in a few left the potential's cell as it was.", "In our tests the cohesive energies of 22 transition metals missed by 0.4 eV per atom on average, and a compound carries its elements' errors in proportion.", "The states at the Fermi level are averaged over about 0.1 eV.", "The formation energy is relative to hcp Y (ferromagnetic in r²SCAN, unlike the real metal; the moments lower that metal by about 40 meV per Y atom), hcp Sc (ferromagnetic in r²SCAN, unlike the real metal; the moments lower that metal by about 40 meV per Sc atom) and fcc Rh."], "values": {"formation_energy_eV_per_atom": -0.493, "energy_above_hull_meV_per_atom": 61, "cohesive_energy_eV_per_atom": 4.9, "band_gap_eV": 0.0, "states_at_fermi_level_per_eV_per_atom": 0.97, "unenhanced_sommerfeld_coefficient_mJ_per_K2_per_mol_of_atoms": 2.29, "density_g_per_cm3": 5.2, "volume_Å3_per_atom": 22.5, "magnetic_order": "none", "dimensions_of_bonding": 3, "is_polar": false, "nearest_neighbours_Å": {"Sc–Rh": 2.69, "Y–Rh": 3.06}, "neighbours": {"Y": "4 Rh at 3.06 Å, 8 Sc (4 at 3.28 and 4 at 3.54 Å) and 2 Y at 3.43 Å", "Sc": "2 Rh at 2.69 Å (79° apart), 6 Sc (4 at 3.23 and 2 at 3.43 Å) and 4 Y (2 at 3.28 and 2 at 3.54 Å)", "Rh": "4 Sc at 2.69 Å and 4 Y at 3.06 Å"}, "shortest_distances_of_other_pairs_Å": {"Rh–Rh": 3.43}, "lowest_mixture_of_other_formulas": [{"formula": "Sc11Rh4", "space_group": "Fm-3m", "share_of_atoms": 0.536, "formation_energy_eV_per_atom": -0.601, "structure_is_by_analogy": true}, {"formula": "YScRh", "space_group": "Pnma", "share_of_atoms": 0.321, "formation_energy_eV_per_atom": -0.72, "structure_is_by_analogy": true}, {"formula": "Y", "share_of_atoms": 0.143}], "energy_above_that_mixture_meV_per_atom": 61}, "structure": {"cell": {"a": 3.432, "b": 5.073, "c": 10.337}, "sites": [["Y", "2a", 0, 0, 0], ["Sc", "4j", 0.5, 0, 0.2995], ["Rh", "2c", 0.5, 0.5, 0]], "relaxed_in": "r²SCAN", "before_relaxation": {"source": "a calculated one from the Alexandria database", "space_group": "Immm", "cell": {"a": 3.455, "b": 5.063, "c": 10.289}, "sites": [["Y", "2a", 0, 0, 0], ["Sc", "4j", 0.5, 0, 0.2968], ["Rh", "2c", 0.5, 0.5, 0]]}}, "notes_on_the_results": {"notes": ["Another structure of this formula, one from Alexandria in space group Pnma, lies 38 meV per atom below the crystal. That structure has a formation energy of −0.531 eV per atom and 23.2 Å³ per atom, and is listed with 16 atoms in its primitive cell. On its own mesh of k-points, that structure's gap is zero in r²SCAN.", "No lower state came from starting with parallel or opposed spins."]}, "run_times": {"relaxation_and_ground_state": ["The learned potential PET-MAD, first guess at the structure, which DFT may not use (4 atoms): 10 s on 4 vCPUs (Intel Xeon).", "r²SCAN single point, 16 runs: from 7 s (4 atoms, 432 k-points, light settings) to 50 s (8 atoms, 180 k-points, spin-polarised, light settings) on 4 vCPUs (Intel Xeon), summing to 4.3 min.", "r²SCAN single point, 2 runs (8 atoms, spin-polarised, light settings): 13 s (240 k-points) and 20 s (216 k-points) on 16 vCPUs (Intel Xeon).", "r²SCAN relaxation (4 atoms, 432 k-points, 5 steps): 20 s on 4 vCPUs (Intel Xeon).", "r²SCAN relaxation (4 atoms, 2,560 k-points, 4 steps): 7 s on 16 vCPUs (AMD EPYC).", "r²SCAN single point with band energies (4 atoms, 480 k-points, bands at 408 k-points): 23 s on 4 vCPUs (Intel Xeon).", "Together these used 31 vCPU-minutes."]}}